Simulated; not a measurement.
{"title": "Selective deposition: a molecule's loss from a full layer of SiMe₂(NMe₂)₂ [bis(dimethylamino)dimethylsilane] on bare Mo(110), by H₂O [water]", "notation": "A star marks what is bound to the surface. Where an atom or a bond is called the face's, it may be the layer's.", "scope": "Only a few sorts of loss were searched, and “the by-product” is whatever leaves the layer. The co-reactant has to react within the layer. Any that splits elsewhere on the metal and diffuses in is left out. No other isomer of what leaves was searched.", "series": [{"series": "Selective deposition: a molecule's loss from a layer of SiMe₂(NMe₂)₂ [bis(dimethylamino)dimethylsilane] on each surface, by H₂O [water]", "what_changes": "the surface"}, {"series": "Selective deposition: a molecule's loss from a layer of each inhibitor on bare Mo(110), by H₂O [water]", "what_changes": "the inhibitor"}, {"series": "Selective deposition: a molecule's loss from a layer of SiMe₂(NMe₂)₂ [bis(dimethylamino)dimethylsilane] on bare Mo(110), by each co-reactant", "what_changes": "the co-reactant"}], "method": {"slab": "The slab was cut from the bulk crystal, with 4 atomic layers. The lowest 2 are held at the bulk's places. Its pattern was then repeated in a wider cell. It carries a layer of SiC₆H₁₇N₂ from SiMe₂(NMe₂)₂, held by C–Mo and N–Mo bonds (SiMe₂(NMe₂)₂ → SiC₆H₁₇N₂* + ½ H₂), with 3 in the cell, or 2.0 per nm². Learned potentials proposed that packing, and it's full by our own criterion. For each sort of loss up to three molecules were tried, from the half that the potential finds better held (or the nearest pairs, for a disulfide), and the easiest is given. A weaker one may go sooner, and the last ones later. For this record DFT relaxed all but the 44 held atoms of the slab's 166 (Mo₈₈Si₃C₁₈H₅₁N₆), in a periodic cell of 12.96 by 13.34 Å at 117° (1.54 nm²) that is 27.5 Å high.", "dft": "Plane-wave PAW DFT, with a cutoff of 540 eV (around which the plane waves fade out), a 2×2 mesh of k-points shifted from Γ by 0.5 and 0.5 of a step, Gaussian smearing of 0.2 eV and a dipole correction. Each gas is one molecule in a box, at the same cutoff. Structures were converged on r²SCAN+rVV10's own forces, to 0.03 eV/Å unless a doubt says otherwise, by our optimiser, in which a learned potential only chooses the next point. Each energy is then a single point with a search for lower electronic states, magnetic ones included. The values in optB88-vdW, rev-vdW-DF2 and RPBE are such single points on r²SCAN+rVV10's structures, and not those methods' own minima or saddles. RPBE has no dispersion term, so can put a state that dispersion binds, as it does a large adsorbed molecule, far too high.", "search_for_poses": "The bound state is the lowest unreacted one that the searches for reactions met, so only places near the reacting sites were tried.", "search_for_reactions": "The sorts of reaction were chosen by rule, from the molecule's groups and the face's sites. Each was searched with the potential PET-MAD (PET-MAD-S 1.6, learned from r²SCAN without spin), with D3(BJ) added, from many docked starts at a few sites of each kind, by climbing from half-made bonds and by driving them. DFT followed the likeliest paths of the likeliest sorts, going by their tops and by how firmly their products are held. A product is its own path's, and a lower one may lie at another site. A saddle has a negative curvature in DFT, and was followed down on both sides. No barrier was searched for between the gas, the bound state and a path's own start. A lower path, or another reaction altogether, may exist.", "warnings": "The optimiser's points go through the program's interface for dynamics, which can warn of a trajectory's energy whenever the search jumps to an unrelated structure. A real change of electronic state at a given structure shows against its single point, and is then listed as a doubt.", "states": "All of these are r²SCAN+rVV10's, unless a key names another method. An atom's number is its place in the cell, and a bonded neighbour is any atom within about 1.3 times the sum of the covalent radii, which at a saddle can be a mere contact. Energies count from the surface before the step, with any arriving gas far away. An imaginary wavenumber is from DFT's curvature along a direction that the optimiser's model gave, so its size is a lower limit. Where a molecule has no bound empty level, its LUMO is a state of its box. A d band's centre is taken from 10 eV below the Fermi level to 5 eV above. The dipole is the whole cell's, and is positive where its positive end is on top. Lists of vibrations hold the other atoms still, and so can give a smaller imaginary one. Positions are those of the molecule and the atoms that hold it, with the vacuum along +z."}, "known_errors": ["This method's transition states missed our check against measurements: r²SCAN+rVV10 put 18 of 19, mostly of small molecules on silicon and metals, lower against the gas than experiments do, and was off by 0.38 eV on average (76% of their mean size, or 3.7 decades in a rate at 250 °C), and rev-vdW-DF2 by 0.30 eV (59%). A second check judged r²SCAN+rVV10's mean errors by pass marks that we fixed beforehand. Its measurements are mostly of small molecules, and its desorptions mostly of weakly bound ones, near 200 K. The 55 free-energy barriers to desorption from metals were 22% off, mostly too high, which passes, but is no better than guessing one value for all (rev-vdW-DF2 was 30% off, mostly too low, and misses). Without Au and Ag r²SCAN+rVV10's error is 32%, which would miss. The 31 on bare oxides and graphite were 18% off, which passes (rev-vdW-DF2 was 29% off, and misses). The 20 prefactors of desorption were 1.5 decades off, mostly too high, which only just passes, but is no better than guessing one value for all. The 16 free-energy barriers to a first reaction on metals were 26% off, mostly too low, which misses (rev-vdW-DF2 was 26% off, mostly too low, and misses). The 14 free-energy barriers to a layer's decomposition on metals were 51% off, mostly too high, which misses, and is no better than guessing one value for all (rev-vdW-DF2 was 50% off, and misses). The worst was four times too high, in a perfect layer that left its fragments no free site, and 3 more layers gave no value. The 10 chances that a precursor reacts at a collision were 4.2 decades off, too high in 8, which misses, and is no better than guessing one value for all (rev-vdW-DF2 was 4.0 decades off, too high in 8, and misses). About half of those references are our estimates from the dose that saturates a face, whereas the calculation is for its best site. The 12 chances that H₂ or CH₄ reacts at a collision with a metal were 1.6 decades off, too high in 12, which passes (rev-vdW-DF2 was 1.0 decades off, too high in 10, and passes). The 43 full layers' densities were 27% off, which misses. On metals the outcome was right for 42 of 43 molecules that react on heating, and 18 of 27 that leave whole, which misses. Another 5 of its slowest cases hadn't ended. No rate was checked for a precursor of Mo, Ru or Hf, on a native oxide, or for any precursor on a layer.", "Outside the rates, energies are electronic ones, extrapolated to no smearing, with no zero-point, thermal or entropy terms and no spin–orbit coupling. They hold for this slab and coverage, and the slab's size wasn't varied for this case.", "The layer is one small, perfect patch, and its neighbours' rearranging adds noise to every energy. A molecule beside a gap, a step or an earlier loss may go much sooner. One that has made further bonds to the face or to its neighbours, which this layer leaves out, may go much later.", "These are calculated steps on ideal slabs, and no forecast of whether or where a film grows, even where the methods agree. A rule that we built on such steps called 22 of 50 published cases of selective deposition rightly (44%), where always saying “no selectivity” gets 25."], "doubts": ["Some of these results are doubtful; see the notes after them."], "binding": {"value": {"quantity": "adsorption energy, which is negative where it binds. With its sign turned it's the barrier to desorption, if none lies in the way of adsorption", "eV": {"r²SCAN+rVV10": -0.4, "optB88-vdW": -0.24, "rev-vdW-DF2": -0.22, "RPBE": 0.35}, "agreement": "The slab's 3 methods with dispersion agree on the sign, and span 0.18 eV, or 45% of r²SCAN+rVV10's value. RPBE, without dispersion, has the opposite sign to r²SCAN+rVV10."}, "held_by": "2 bonds between its O and the face's Mo and 1 hydrogen bond between its H and the face's N", "shortest_distances_Å": {"its O to the face's Mo": 2.33, "its H to the face's N": 1.57}, "its_most_stretched_bond": "O–H, by 10%", "states": {"the surface alone": {"bonded_neighbours_Å": {"Mo69": "10 Mo at 2.61 to 3.11", "Mo73": "10 Mo at 2.61 to 3.23"}, "bader_charges_e": {"Mo69": 0.0, "Mo73": -0.04}, "work_function_eV": 2.4, "d_band_centres_from_the_fermi_level_eV": {"Mo69": -0.39, "Mo73": -0.39}, "dipole_e_Å": 2.09}, "the free molecule": {"bonded_neighbours_Å": {"O167": "H168 0.96, H169 0.96"}, "bader_charges_e": {"O167": -1.13}, "homo_lumo_gap_eV": {"r²SCAN+rVV10": 7.22}}, "the bound molecule": {"bonded_neighbours_Å": {"Mo69": "O167 2.33, 10 Mo at 2.64 to 3.16", "Mo73": "O167 2.33, 10 Mo at 2.63 to 3.28", "O167": "H168 0.97, H169 1.05, Mo73 2.33, Mo69 2.33"}, "bader_charges_e": {"Mo69": 0.13, "Mo73": 0.13, "O167": -1.27, "sum over the atoms from the gas": -0.07}, "work_function_eV": 2.25, "dipole_e_Å": 2.22}}, "vibrations": {"method": "r²SCAN+rVV10, harmonic, with imaginary wavenumbers written as negative", "moving_atoms": "H3NO", "zero_point_energy_less_the_reactants_eV": 0.09, "wavenumbers_per_cm": [3633, 2520, 2134, 1602, 1219, 1015, 924, 912, 890, 750, 606, 572, 367, 277, 240]}, "positions_Å": "Mo69 3.83 8.62 12.59; Mo73 1.19 8.00 12.63; O167 2.55 8.25 14.50; H168 2.43 9.10 14.94; H169 2.80 7.54 15.24"}, "reactions": [{"sort": "the group's replacement by the co-reactant", "equation": "C₆H₁₇N₂Si* + H₂O → SiMe₂(NMe₂)₂ + OH*", "reacting_bonds": {"where_the_path's_search_began": "at a Mo atom bonded to one C and ten Mo, for the second molecule that was tried", "bonds_to_form": ["H168–C116"], "bonds_to_break": ["O167–H168"], "pairs_that_the_search_drew_together": ["O167–Mo82"], "bonds_free_to_break_or_stay": ["C116–Mo77", "C116–Mo82", "N124–Mo78", "N133–Mo83"]}, "outcome": "One saddle was found on the path.", "doubts": ["Some of these results are doubtful; see the notes after them."], "values": [{"quantity": "barrier, from the bound molecule to the highest saddle", "eV": {"r²SCAN+rVV10": 0.65, "optB88-vdW": 0.55, "rev-vdW-DF2": 0.58, "RPBE": 0.48}, "agreement": "The slab's 3 methods with dispersion span 0.10 eV, or 15% of r²SCAN+rVV10's value."}, {"quantity": "energy of the highest saddle, from the reactants apart", "eV": {"r²SCAN+rVV10": 0.25, "optB88-vdW": 0.3, "rev-vdW-DF2": 0.36, "RPBE": 0.84}, "agreement": "The slab's 3 methods with dispersion agree on the sign, and span 0.11 eV, or 44% of r²SCAN+rVV10's value. RPBE, without dispersion, has the same sign as r²SCAN+rVV10."}, {"quantity": "reaction energy with all the products on the surface, from the reactants apart", "eV": {"r²SCAN+rVV10": -0.93, "optB88-vdW": -1.0, "rev-vdW-DF2": -0.79, "RPBE": -0.59}, "agreement": "The slab's 3 methods with dispersion agree on the sign, and span 0.21 eV, or 23% of r²SCAN+rVV10's value. RPBE, without dispersion, has the same sign as r²SCAN+rVV10."}, {"quantity": "reaction energy with the by-product in the gas, from the reactants apart", "eV": {"r²SCAN+rVV10": 0.06, "optB88-vdW": 0.03, "rev-vdW-DF2": 0.0, "RPBE": -2.5}, "agreement": "The slab's 3 methods with dispersion span 0.06 eV, about a value near zero. RPBE, without dispersion, has the opposite sign to r²SCAN+rVV10."}, {"quantity": "desorption energy of the by-product, which includes the surface's relaxation afterwards, with no barrier searched for", "eV": {"r²SCAN+rVV10": 0.98, "optB88-vdW": 1.03, "rev-vdW-DF2": 0.79, "RPBE": -1.91}, "agreement": "The slab's 3 methods with dispersion agree on the sign, and span 0.24 eV, or 24% of r²SCAN+rVV10's value. RPBE, without dispersion, has the opposite sign to r²SCAN+rVV10."}], "states": [{"state": "the path's start", "is": "a minimum", "energy_eV": -0.01, "lengths_Å": {"H168–C116": 2.17, "O167–H168": 0.98, "O167–Mo82": 3.3, "C116–Mo77": 2.48, "C116–Mo82": 2.35, "N124–Mo78": 2.39, "N133–Mo83": 2.5}, "other_bonds_since_the_reactants": "Mo81–O167 formed, and Mo80–N150 parted"}, {"state": "the saddle", "is": "a saddle", "energy_eV": 0.25, "lengths_Å": {"H168–C116": 1.45, "O167–H168": 1.19, "O167–Mo82": 2.99, "C116–Mo77": 2.82, "C116–Mo82": 2.55, "N124–Mo78": 2.38, "N133–Mo83": 2.51}, "angles_deg": {"O167–H168–C116": 170, "Mo77–C116–H168": 99, "Mo82–C116–H168": 66}, "imaginary_wavenumber_per_cm": 1115, "bonded_neighbours_Å": {"Mo77": "H118 2.14, 10 Mo at 2.65 to 3.21", "Mo78": "N124 2.38, 10 Mo at 2.66 to 3.14", "Mo82": "C116 2.55, 10 Mo at 2.59 to 3.16", "Mo83": "N133 2.51, 10 Mo at 2.66 to 3.19", "C116": "H117 1.11, H118 1.12, Si115 1.84, Mo82 2.55", "N124": "C123 1.47, C125 1.48, Si115 1.79, Mo78 2.38", "N133": "C134 1.48, C132 1.49, Si115 1.79, Mo83 2.51", "O167": "H169 0.97, H168 1.19, Mo81 2.23, Mo86 2.38", "H168": "O167 1.19"}, "bader_charges_e": {"Mo77": 0.0, "Mo78": 0.16, "Mo82": 0.12, "Mo83": 0.15, "C116": -1.22, "N124": -1.49, "N133": -1.47, "O167": -1.24, "H168": 0.49}, "work_function_eV": 2.53, "dipole_e_Å": 1.98, "other_bonds_since_the_reactants": "Mo81–O167 and Mo86–O167 formed, and Mo80–N150 parted"}, {"state": "the path's end", "is": "a minimum", "energy_eV": -0.93, "lengths_Å": {"H168–C116": 1.09, "O167–H168": 2.92, "O167–Mo82": 2.3, "C116–Mo77": 3.81, "C116–Mo82": 3.8, "N124–Mo78": 2.45, "N133–Mo83": 2.68}, "bonded_neighbours_Å": {"Mo77": "10 Mo at 2.60 to 3.17", "Mo78": "N124 2.45, 10 Mo at 2.72 to 3.19", "Mo82": "O167 2.30, 10 Mo at 2.62 to 3.19", "Mo83": "10 Mo at 2.66 to 3.21", "C116": "H168 1.09, H117 1.09, H118 1.09, Si115 1.86", "N124": "C123 1.47, C125 1.48, Si115 1.79, Mo78 2.45", "N133": "C134 1.48, C132 1.48, Si115 1.78", "O167": "H169 0.97, Mo81 2.13, Mo86 2.27, Mo82 2.30", "H168": "C116 1.09"}, "bader_charges_e": {"Mo77": -0.09, "Mo78": 0.13, "Mo82": 0.12, "Mo83": 0.12, "C116": -0.79, "N124": -1.48, "N133": -1.47, "O167": -1.26, "H168": -0.01}, "work_function_eV": 2.5, "dipole_e_Å": 2.0, "other_bonds_since_the_reactants": "Mo81–O167 and Mo86–O167 formed, and Mo77–H118 and Mo80–N150 parted"}, {"state": "the surface after the step", "is": "a minimum", "lengths_Å": {"O167–Mo82": 2.23}, "bonded_neighbours_Å": {"Mo77": "10 Mo at 2.62 to 3.16", "Mo78": "10 Mo at 2.65 to 3.17", "Mo82": "O167 2.23, 10 Mo at 2.64 to 3.14", "Mo83": "10 Mo at 2.64 to 3.15", "O167": "H169 0.96, Mo81 2.14, Mo82 2.23, Mo86 2.27"}, "bader_charges_e": {"Mo77": -0.09, "Mo78": -0.09, "Mo82": 0.13, "Mo83": -0.08, "O167": -1.27}, "work_function_eV": 2.99, "dipole_e_Å": 1.6, "other_bonds_since_the_reactants": "Mo81–O167 and Mo86–O167 formed, and Mo80–N150 parted"}, {"state": "the leaving gas", "is": "a molecule of SiC₆H₁₈N₂", "lengths_Å": {"H168–C116": 1.09}, "bonded_neighbours_Å": {"C116": "H117 1.09, H118 1.09, H168 1.09, Si115 1.87", "N124": "C125 1.45, C123 1.45, Si115 1.72", "N133": "C134 1.45, C132 1.45, Si115 1.72", "H168": "C116 1.09"}, "bader_charges_e": {"C116": -0.73, "N124": -1.53, "N133": -1.53, "H168": 0.0}, "homo_lumo_gap_eV": {"r²SCAN+rVV10": 4.7}}], "vibrations_at_its_top": {"method": "r²SCAN+rVV10, harmonic, with imaginary wavenumbers written as negative", "moving_atoms": "C6H19N2OSi", "zero_point_energy_less_the_reactants_eV": -0.03, "wavenumbers_per_cm": [3616, 3183, 3093, 3090, 3090, 3085, 3046, 3037, 3016, 3013, 2988, 2967, 2949, 2933, 2893, 2883, 2875, 2668, 1530, 1512, 1482, 1479, 1473, 1464, 1459, 1455, 1445, 1441, 1439, 1434, 1421, 1402, 1386, 1377, 1268, 1242, 1237, 1221, 1164, 1154, 1126, 1114, 1100, 1097, 1039, 1026, 993, 931, 915, 865, 819, 764, 752, 719, 695, 683, 617, 585, 516, 485, 459, 447, 422, 401, 391, 372, 330, 314, 312, 288, 277, 269, 256, 252, 227, 220, 207, 205, 176, 174, 145, 131, 125, 91, 89, 81, -1120]}, "positions_Å": {"the saddle": "Mo77 -1.13 10.29 12.61; Mo78 -1.48 7.51 12.64; Mo81 -3.42 12.49 12.57; Mo82 -3.75 9.65 12.60; Mo83 -4.25 7.02 12.76; Mo86 -6.07 11.81 12.63; Si115 -2.76 8.31 15.59; C116 -2.73 10.02 14.91; H117 -2.85 10.65 15.81; H118 -1.67 10.29 14.69; C119 -2.61 8.36 17.47; H120 -2.45 7.39 17.93; H121 -3.51 8.79 17.92; H122 -1.78 9.01 17.76; C123 -1.32 5.99 15.39; N124 -1.33 7.40 15.01; C125 -0.09 7.99 15.56; H126 -2.13 5.46 14.88; H127 -0.37 5.54 15.07; H128 -1.42 5.84 16.48; H129 -0.02 7.83 16.64; H130 -0.03 9.06 15.33; H131 0.77 7.49 15.09; C132 -5.40 8.39 15.62; N133 -4.29 7.47 15.23; C134 -4.52 6.24 16.00; H135 -5.30 9.36 15.12; H136 -5.43 8.53 16.71; H137 -6.35 7.95 15.29; H138 -3.74 5.51 15.82; H139 -5.47 5.80 15.68; H140 -4.58 6.45 17.08; O167 -4.51 11.89 14.42; H168 -3.77 10.97 14.58; H169 -4.34 12.65 15.01", "the surface after the step": "Mo77 -1.10 10.24 12.59; Mo78 -1.53 7.55 12.60; Mo81 -3.38 12.44 12.62; Mo82 -3.84 9.66 12.65; Mo83 -4.19 7.04 12.62; Mo86 -6.12 11.79 12.61; O167 -4.45 11.28 14.06; H169 -4.28 11.33 15.01"}, "notes_on_the_results": {"doubts": ["By the path's end, Mo80–N150 parted too. The energies include that."]}}], "rates": {"about": "Rates are by transition-state theory, from each named method's energies on r²SCAN+rVV10's structures, with a value for each temperature. The spread is the range of the methods' logarithms. rev-vdW-DF2 and optB88-vdW are close kin, so their agreement shows little. Gases are ideal, with their translation, rigid rotation, symmetry number and spin. Calculated vibrations are r²SCAN+rVV10's harmonic ones, of the whole molecule and of the surface's light atoms that it engages. A small imaginary one counts as real, and any under 50 cm⁻¹ is raised to that. Every site is taken to cover 0.2 nm², to match the calculated one, to ignore its neighbours and to trap each molecule that strikes it while it's empty. Desorption follows from that by detailed balance. “At once” marks a constant over kT/h, about 10¹³ s⁻¹, where this theory fails and no spread is given. A reaction's rate is how fast an unreacted site is converted for good, if that were its only reaction. A layer's group that leaves as a molecule counts as lost only once it's in the gas. The rate includes the wait for a molecule, so it can't exceed the collisions, and methods that all reach that limit may still differ on the barrier. Tunnelling, other conformers and a weakly bound molecule's free gliding are left out, so the spread isn't the whole error. These are single steps on an ideal face, and not rates of growth.", "celsius": [150, 250, 350, 450], "gas_pressure_Pa": 10, "log10_collisions_with_a_site_per_second": [4.8, 4.7, 4.7, 4.7], "the_whole_molecule": {"vibrations": "calculated", "entropy_of_adsorption_J_per_mol_K_at_250_C_and_1_bar": -167, "desorption": {"log10_rate_constant_per_second": {"r²SCAN+rVV10": ["at once", "at once", "at once", "at once"], "rev-vdW-DF2": ["at once", "at once", "at once", "at once"], "optB88-vdW": ["at once", "at once", "at once", "at once"]}}, "log10_share_of_sites_taken_if_it_did_not_react": {"r²SCAN+rVV10": [-8.4, -9.2, -9.8, -10.1], "rev-vdW-DF2": [-10.5, -10.9, -11.2, -11.4], "optB88-vdW": [-10.2, -10.7, -11.0, -11.2], "spread": [2.1, 1.7, 1.4, 1.3]}}, "reactions": [{"equation": "C₆H₁₇N₂Si* + H₂O → SiMe₂(NMe₂)₂ + OH*", "vibrations": "calculated", "over_its_transition_state_from_the_bound_molecule": {"log10_prefactor_per_second_at_250_C": 13.2, "arrhenius_activation_energy_eV_at_250_C": {"r²SCAN+rVV10": 0.56, "rev-vdW-DF2": 0.5, "optB88-vdW": 0.46}, "log10_rate_constant_per_second": {"r²SCAN+rVV10": [6.5, 7.8, 8.7, 9.3], "rev-vdW-DF2": [7.3, 8.4, 9.2, 9.8], "optB88-vdW": [7.7, 8.8, 9.5, 10.0], "spread": [1.2, 1.0, 0.8, 0.7]}}, "log10_reverse_rate_constant_per_second": {"r²SCAN+rVV10": [-0.1, 2.2, 3.8, 5.0], "rev-vdW-DF2": [0.2, 2.5, 4.0, 5.2], "optB88-vdW": [-1.6, 1.0, 2.8, 4.1], "spread": [1.8, 1.5, 1.2, 1.1]}, "desorption_of_its_by_product": {"log10_prefactor_per_second_at_250_C": 21.1, "arrhenius_activation_energy_eV_at_250_C": {"r²SCAN+rVV10": 0.91, "optB88-vdW": 0.96}, "log10_rate_constant_per_second": {"r²SCAN+rVV10": [10.2, 12.3, "at once", "at once"], "rev-vdW-DF2": [12.5, "at once", "at once", "at once"], "optB88-vdW": [9.7, 11.9, "at once", "at once"], "spread": [2.8, null, null, null]}}, "log10_chance_that_a_colliding_molecule_reacts_before_it_leaves": {"r²SCAN+rVV10": [-6.6, -6.2, -5.8, -5.5], "rev-vdW-DF2": [-8.0, -7.2, -6.7, -6.3], "optB88-vdW": [-7.3, -6.7, -6.2, -5.9], "spread": [1.4, 1.0, 0.9, 0.8]}, "log10_rate_per_site_per_second": {"r²SCAN+rVV10": [-1.9, -1.4, -1.1, -0.8], "rev-vdW-DF2": [-3.2, -2.5, -2.0, -1.6], "optB88-vdW": [-2.5, -1.9, -1.5, -1.2], "spread": [1.3, 1.1, 0.9, 0.8]}}]}, "notes_on_the_results": {"doubts": ["The layer is crowded, in that its weakest molecule gains 1.3 eV less than a lone one in r²SCAN+rVV10. Any one molecule's loss can relieve that, so a fast loss may only thin the layer.", "The face has rearranged under the bound molecule, in that 1 of its Mo–N bonds parted. The binding includes that, and no barrier to it was searched for."]}, "run_times": ["r²SCAN+rVV10 relaxation, with the learned potential PET-MAD choosing the steps, 6 runs (142 to 169 atoms): 267 to 763 s each on 16 vCPUs (AMD EPYC, Intel Xeon).", "r²SCAN+rVV10 single point, with a search for lower electronic states, 9 runs (142 to 169 atoms): 1,398 to 1,878 s each on 16 vCPUs (AMD EPYC, Intel Xeon).", "r²SCAN+rVV10 relaxation of a molecule in the DFT code, with the learned potential PET-MAD choosing the steps, 2 runs (3 to 27 atoms): 14 to 89 s each on 8 vCPUs (AMD EPYC, Intel Xeon).", "r²SCAN+rVV10 single point of a molecule in the DFT code, with a search for lower electronic states, 2 runs (3 to 27 atoms): 15 to 87 s each on 8 vCPUs (AMD EPYC, Intel Xeon).", "search for the step's paths with the learned potential PET-MAD and D3(BJ) (169 atoms): 6,963 s on 32 vCPUs (AMD EPYC).", "r²SCAN+rVV10 search for saddles and their ends in the DFT code, with the learned potential PET-MAD choosing the steps (169 atoms): 3,952 s on 16 vCPUs (AMD EPYC).", "anneals by molecular dynamics, and relaxations with a learned potential, and not DFT (142 atoms): 67 s on one shared H100.", "rev-vdW-DF2 single point of a molecule in the DFT code, with a search for lower electronic states, 2 runs (3 to 27 atoms): 9 to 35 s each on 8 vCPUs (AMD EPYC).", "optB88-vdW single point of a molecule in the DFT code, with a search for lower electronic states, 2 runs (3 to 27 atoms): 16 to 34 s each on 8 vCPUs (AMD EPYC).", "RPBE single point of a molecule in the DFT code, with a search for lower electronic states, 2 runs (3 to 27 atoms): 6 to 30 s each on 8 vCPUs (AMD EPYC, Intel Xeon).", "rev-vdW-DF2 single point, with a search for lower electronic states (166 atoms): 861 s on 16 vCPUs (AMD EPYC).", "optB88-vdW single point, with a search for lower electronic states (166 atoms): 639 s on 16 vCPUs (AMD EPYC).", "RPBE single point, with a search for lower electronic states (166 atoms): 669 s on 16 vCPUs (AMD EPYC).", "rev-vdW-DF2 single points on 4 structures in the DFT code, with a search for lower electronic states (169 atoms): 3,050 s on 16 vCPUs (AMD EPYC).", "optB88-vdW single points on 4 structures in the DFT code, with a search for lower electronic states (169 atoms): 2,797 s on 16 vCPUs (AMD EPYC).", "RPBE single points on 4 structures in the DFT code, with a search for lower electronic states (169 atoms): 2,311 s on 16 vCPUs (AMD EPYC).", "r²SCAN+rVV10 force constants by finite differences in the DFT code, 11 runs (142 to 169 atoms): 543 to 4,991 s each on 16 vCPUs (AMD EPYC, Intel Xeon).", "r²SCAN+rVV10 force constants by finite differences in the DFT code, 2 runs (3 to 27 atoms): 57 to 1,553 s each on 8 vCPUs (AMD EPYC)."]}